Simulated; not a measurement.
{"formula": "Zr3Rh2Ga4", "space_group": "P-6", "property": "electric field gradients and quadrupole couplings", "method": {"name": "r²SCAN", "program": "dft", "known_error": "In our tests on 74 crystals, 83 quadrupole couplings of various elements lay typically 10% from the measured ones, and within 25% four times in five, though small ones can be far off."}, "notes": ["The gradients are for atoms at rest. Vzz is the tensor's principal value of largest size. A coupling is the size of eQVzz/h, for the isotope's tabulated quadrupole moment Q (Stone, IAEA, INDC(NDS)-0833, 2021). A site's number counts its element's sites in the structure's order."], "caution": "Some of these results are doubtful; see the notes after them.", "values": {"sites": {"Zr": {"Vzz_1e21_V_per_m2": -2.3, "asymmetry": 0.56, "isotope": "91Zr", "quadrupole_coupling_size_MHz": 9.78, "highest_NQR_line_MHz": 2.78}, "Rh1": {"Vzz_1e21_V_per_m2": 1.04, "asymmetry": 0.0}, "Rh2": {"Vzz_1e21_V_per_m2": 13.8, "asymmetry": 0.0}, "Ga1": {"Vzz_1e21_V_per_m2": -5.27, "asymmetry": 0.0, "Vzz_axis": "along c", "isotope": "69Ga", "quadrupole_coupling_size_MHz": 21.8, "highest_NQR_line_MHz": 10.9}, "Ga2": {"Vzz_1e21_V_per_m2": 5.67, "asymmetry": 0.29, "Vzz_axis": "at right angles to c (towards a neighbouring Ga)", "isotope": "69Ga", "quadrupole_coupling_size_MHz": 23.4, "highest_NQR_line_MHz": 11.9}}}, "structure": {"cell": {"a": 6.818, "c": 3.844}, "sites": [["Zr", "3j", 0.008, 0.4114, 0], ["Rh", "1a", 0, 0, 0], ["Rh", "1d", "1/3", "2/3", 0.5], ["Ga", "1f", "2/3", "1/3", 0.5], ["Ga", "3k", 0.0054, 0.7515, 0.5]], "relaxed_in": "r²SCAN", "starting_structure": "a guess, made by putting other elements into another crystal's structure, and relaxing or resizing it with learned potentials"}, "ground_state": {"method": "r²SCAN", "program": "dft", "energy_above_hull_meV_per_atom": 0, "magnetic_order": "none"}, "notes_on_the_results": {"notes": ["By Löwdin's projections, Ga1's p orbital along the axis of Vzz holds 0.95 electrons, and the two across it 0.80 each on average; Ga2's p orbital along the axis of Vzz holds 0.71 electrons, and the two across it 0.86 each on average. These counts move charge from anions to cations, so they compare only between sites with like neighbours, and to about 0.03 electron. In our tests an imbalance of under 0.2 electron followed the gradient poorly.", "At Zr, Rh1 and Rh2, a coarser mesh of k-points may change the gradient by up to a quarter, or by 0.04 × 10²¹ V/m² where it is small."]}, "run_times": {"this_property": ["r²SCAN single point with electric field gradients, 2 runs (9 atoms): 18 s (1,700 k-points) and 27 s (3,024 k-points) on 16 vCPUs (AMD EPYC).", "r²SCAN single point (9 atoms, 832 k-points): 47 s on 4 vCPUs (AMD EPYC).", "Together these used 15 vCPU-minutes."]}}